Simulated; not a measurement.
{"formula": "K2NaTlCl6", "space_group": "P2_1/c", "property": "effective masses", "method": {"name": "r²SCAN+rVV10 without spin–orbit coupling or phonons, as the bare bands' conductivity masses, averaged over each edge's carriers at 300 K", "program": "The DFT code and BoltzTraP2 26.3.1", "known_error": "We have no test on bands as narrow as its holes', whose masses depend strongly on the functional, and whose real carriers often hop as small polarons, while in our tests the electrons' masses of 12 semiconductors were 8% off HSE06's."}, "notes": ["A carrier's mass is the harmonic mean over directions.", "The distance to the next band is the least at one k-point, among the states within 0.1 eV of the edge.", "Coordinates of k are in the reciprocal axes of the conventional cell.", "The remaining notes are on the crystal's structure and ground state.", "The gap of a halide in r²SCAN+rVV10 is typically 25 to 35% too narrow, by our tests."], "caution": "Some of these results are doubtful; see the notes after them.", "structure": {"cell": {"a": 7.041, "b": 7.494, "c": 12.356, "beta": 124.35}, "sites": [["K", "4e", 0.2222, 0.081, 0.7506], ["Na", "2a", 0, 0, 0], ["Tl", "2d", 0.5, 0, 0.5], ["Cl", "4e", 0.1473, 0.1867, 0.4504], ["Cl", "4e", 0.269, 0.7037, 0.4509], ["Cl", "4e", 0.3572, 0.0213, 0.2564]], "relaxed_in": "r²SCAN+rVV10", "starting_structure": "a calculated one from the Alexandria database"}, "values": {"electron_mass_mₑ": 1.1, "electron_masses_by_direction_mₑ": {"along b": 0.95, "at 14° from the normal to the ab plane": 1.0, "at 14° from a": 1.3}, "electron_density_of_states_mass_mₑ": 0.98, "effective_density_of_conduction_states_at_300_K_per_cm3": 2.4e+19, "conduction_bottom_at": "Γ", "distance_to_the_next_conduction_band_eV": 0.32, "hole_mass_mₑ": 7.5, "hole_masses_by_direction_mₑ": {"at 7° from c": 4.5, "along b": 11, "at 7° from the normal to the bc plane": 12}, "hole_density_of_states_mass_mₑ": 8.9, "effective_density_of_valence_states_at_300_K_per_cm3": 6.7e+20, "valence_top_at": "zone-boundary point k = (0.5, 0, 0)", "distance_to_the_next_valence_band_eV": 0.0}, "ground_state": {"method": "r²SCAN+rVV10", "program": "dft", "energy_above_hull_meV_per_atom": 0, "magnetic_order": "none"}, "notes_on_the_results": {"notes": ["A check of the slopes at some points suggests that the interpolation makes the holes about 8% too heavy.", "The remaining notes are on the crystal's structure and ground state.", "Learned potentials relaxed some other structures of this formula and put them higher, and DFT didn't calculate them, so one may still be lower."]}, "run_times": {"this_property": ["r²SCAN+rVV10 single point with band energies, 5 runs (20 atoms, 24 k-points): from 9 s (bands at 33 k-points) to 60 s (bands at 320 k-points) on 16 vCPUs, summing to 2.2 min.", "BoltzTraP2, band interpolation and Boltzmann transport (20 atoms, 19 bands, 482 irreducible k-points): 9 s on 4 vCPUs (Intel Xeon).", "Together these used 37 vCPU-minutes."]}}